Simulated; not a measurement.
{"material": "Si₀.₄₆₈₇₅Ge₀.₅₃₁₂₅/Ge on Ge(001)", "family": "junctions of silicon, germanium and tin", "design": {"substrate": "Ge", "face": "001", "first": "Si0.46875Ge0.53125", "second": "Ge"}, "junction": "Si₀.₄₆₈₇₅Ge₀.₅₃₁₂₅/Ge on Ge(001)", "substrate": "Ge", "face": "001", "method": "VASP. Each layer is strained to the substrate's lattice and relaxed in r²SCAN+rVV10. Its band edges are HSE06's, plus the shift that spin–orbit coupling gives the valence edge in r²SCAN. A superlattice of the two, relaxed in r²SCAN, lines them up. An alloy's conduction edge is the centre of its lowest unfolded valley. Its valence edge comes from the centre of its cell's three top levels, split again by the standard three-band formula, with its parents' calculated splitting under this strain and the cell's own strength of spin–orbit coupling.", "check_against_measurements": {"summary": "Against 19 measured junctions on (001), the barrier for holes missed by 0.10 eV on average, which passed narrowly. Most were measured by only one laboratory each, 17 have pure silicon as one side, and only three differ in tin, by up to 10%. The four barriers for electrons all join silicon to alloys with at most 35% germanium, so those in germanium-rich or tin alloys are unchecked, as are junctions of germanium with its tin alloys, the (110) face and the gaps.", "properties": {"barrier for holes": {"bar": "met", "least_change_taken_as_resolved": "0.2 eV"}, "barrier for electrons": {"bar": "missed, with only four measured junctions against the six needed, though those were 0.05 eV off on average", "least_change_taken_as_resolved": "0.2 eV"}}}, "limits": "The atoms are at rest and the interfaces abrupt. Each layer is taken as coherent and uniform, whether or not it could be grown so. This method's gaps are mostly too small, by up to about 0.3 eV in cubic III–V compounds, 0.5 in cubic II–VI ones and 0.9 in ZnO, so it can close a narrow gap that is really open. Against the centre of the top levels in cells of 256 atoms, in r²SCAN without spin–orbit coupling, an alloy's valence edge was mostly within 0.04 eV, but up to 0.12 too low in alloys of very unlike anions, whose highest, partly localised level lay up to 0.18 above it. The small cell also mixes the valleys, so the conduction edge can lie 0.3 eV above the cell's lowest level, and is then uncertain by about 0.1.", "definition": "A barrier is the step in energy that a carrier meets in passing from the first layer into the second, as the mean of the superlattice's two interfaces. For electrons it is the second layer's conduction edge less the first's, and for holes the first layer's valence edge less the second's.", "barriers_eV": {"HSE06": {"electrons": 0.305, "holes": -0.196}, "HSE06 with spin–orbit coupling": {"electrons": 0.305, "holes": -0.27}}, "alignment_as_calculated": "of type II, with electrons in the first layer and holes in the second, whose edges lie 0.41 eV apart", "first_layer": {"material": "Si0.46875Ge0.53125", "cell": "one special quasirandom structure of 32 atoms", "unstrained_a_by_Vegards_law_A": 5.548, "mean_strain_in_plane_percent": 1.84, "strain_along_growth_axis_percent": -1.61, "mean_tensile_stress_in_plane_GPa": 3.1, "mean_bond_lengths_A": {"Ge–Ge": 2.459, "Si–Ge": 2.415, "Si–Si": 2.379}, "band_gap_eV": {"HSE06": 0.703, "HSE06 with spin–orbit coupling": 0.681}, "HSE06_valleys_above_conduction_edge_eV": {"Δ": [0.35, 0.35, 0.0], "X": [0.46, 0.46, 0.15], "L": [0.44, 0.45, 0.45, 0.46], "Γ": [1.3]}, "splitting_of_top_two_valence_bands_from_its_parents_under_this_strain_eV": 0.201, "small_cells_own_highest_level_above_the_valence_edge_eV": -0.004, "structure_before_relaxing": {"cell_A": [[7.99, 0.0, 0.0], [0.0, 7.99, 0.0], [0.0, 0.0, 10.908]], "symbols": ["Ge", "Ge", "Ge", "Ge", "Si", "Si", "Si", "Ge", "Ge", "Si", "Ge", "Ge", "Si", "Ge", "Ge", "Ge", "Ge", "Si", "Si", "Si", "Si", "Ge", "Si", "Si", "Ge", "Ge", "Ge", "Si", "Si", "Si", "Ge", "Si"], "positions_A": [[0.0, 0.0, 0.682], [1.998, 0.0, 2.045], [1.998, 1.998, 3.409], [0.0, 1.998, 4.772], [0.0, 0.0, 6.136], [1.998, 0.0, 7.499], [1.998, 1.998, 8.862], [0.0, 1.998, 10.226], [0.0, 3.995, 0.682], [1.998, 3.995, 2.045], [1.998, 5.993, 3.409], [0.0, 5.993, 4.772], [0.0, 3.995, 6.136], [1.998, 3.995, 7.499], [1.998, 5.993, 8.862], [0.0, 5.993, 10.226], [3.995, 0.0, 0.682], [5.993, 0.0, 2.045], [5.993, 1.998, 3.409], [3.995, 1.998, 4.772], [3.995, 0.0, 6.136], [5.993, 0.0, 7.499], [5.993, 1.998, 8.862], [3.995, 1.998, 10.226], [3.995, 3.995, 0.682], [5.993, 3.995, 2.045], [5.993, 5.993, 3.409], [3.995, 5.993, 4.772], [3.995, 3.995, 6.136], [5.993, 3.995, 7.499], [5.993, 5.993, 8.862], [3.995, 5.993, 10.226]]}, "structure_after_relaxing": {"cell_A": [[7.99, 0.0, 0.0], [0.0, 7.99, 0.0], [0.0, 0.0, 10.917]], "symbols": ["Ge", "Ge", "Ge", "Ge", "Si", "Si", "Si", "Ge", "Ge", "Si", "Ge", "Ge", "Si", "Ge", "Ge", "Ge", "Ge", "Si", "Si", "Si", "Si", "Ge", "Si", "Si", "Ge", "Ge", "Ge", "Si", "Si", "Si", "Ge", "Si"], "positions_A": [[-0.035, 0.014, 0.707], [2.014, 0.004, 2.053], [2.029, 2.028, 3.434], [-0.028, 1.997, 4.797], [0.025, 0.012, 6.174], [2.013, 0.031, 7.478], [2.028, 1.969, 8.846], [0.0, 1.998, 10.179], [0.027, 3.982, 0.706], [2.014, 3.99, 2.053], [2.029, 5.961, 3.435], [-0.001, 5.992, 4.835], [-0.032, 3.982, 6.174], [2.014, 3.964, 7.478], [2.029, 6.024, 8.848], [-0.004, 5.993, 10.233], [4.03, 0.012, 0.647], [5.975, 0.03, 2.073], [5.961, 1.968, 3.433], [4.021, 1.997, 4.795], [3.971, 0.011, 6.119], [5.978, 0.027, 7.485], [5.962, 2.026, 8.847], [3.995, 1.998, 10.18], [3.967, 3.984, 0.647], [5.975, 3.965, 2.074], [5.962, 6.024, 3.435], [3.996, 5.992, 4.828], [4.029, 3.983, 6.119], [5.978, 3.968, 7.485], [5.961, 5.962, 8.849], [3.999, 5.993, 10.229]]}}, "second_layer": {"material": "Ge", "cell": "four atoms", "unstrained_a_by_Vegards_law_A": 5.65, "mean_strain_in_plane_percent": 0.0, "strain_along_growth_axis_percent": 0.0, "mean_tensile_stress_in_plane_GPa": -0.0, "mean_bond_lengths_A": {"Ge–Ge": 2.447}, "band_gap_eV": {"HSE06": 0.812, "HSE06 with spin–orbit coupling": 0.716}, "HSE06_valleys_above_conduction_edge_eV": {"L": [-0.0, -0.0, 0.0, 0.0], "Γ": [0.09], "Δ": [0.24, 0.24, 0.24], "X": [0.44, 0.44, 0.44]}, "r2SCAN_splitting_of_top_two_valence_bands_eV": 0.0, "structure_before_relaxing": {"cell_A": [[3.995, 0.0, 0.0], [0.0, 3.995, 0.0], [0.0, 0.0, 5.65]], "symbols": ["Ge", "Ge", "Ge", "Ge"], "positions_A": [[0.0, 0.0, 0.706], [1.998, 0.0, 2.119], [1.998, 1.998, 3.531], [0.0, 1.998, 4.944]]}, "structure_after_relaxing": {"cell_A": [[3.995, 0.0, 0.0], [0.0, 3.995, 0.0], [0.0, 0.0, 5.65]], "symbols": ["Ge", "Ge", "Ge", "Ge"], "positions_A": [[0.0, 0.0, 0.706], [1.998, 0.0, 2.119], [1.998, 1.998, 3.531], [0.0, 1.998, 4.944]]}}, "superlattice_before_relaxing": {"cell_A": [[7.99, 0.0, 0.0], [0.0, 7.99, 0.0], [0.0, 0.0, 33.326]], "symbols": ["Ge", "Ge", "Ge", "Ge", "Si", "Si", "Si", "Ge", "Ge", "Si", "Ge", "Ge", "Si", "Ge", "Ge", "Ge", "Ge", "Si", "Si", "Si", "Si", "Ge", "Si", "Si", "Ge", "Ge", "Ge", "Si", "Si", "Si", "Ge", "Si", "Ge", "Ge", "Ge", "Ge", "Ge", "Si", "Ge", "Ge", "Ge", "Si", "Si", "Si", "Ge", "Ge", "Ge", "Si", "Ge", "Ge", "Ge", "Ge", "Ge", "Ge", "Ge", "Ge", "Ge", "Ge", "Ge", "Ge", "Ge", "Ge", "Ge", "Ge", "Ge", "Ge", "Ge", "Ge", "Ge", "Ge", "Ge", "Ge", "Ge", "Ge", "Ge", "Ge", "Ge", "Ge", "Ge", "Ge", "Ge", "Ge", "Ge", "Ge", "Ge", "Ge", "Ge", "Ge", "Ge", "Ge", "Ge", "Ge", "Ge", "Ge", "Ge", "Ge"], "positions_A": [[7.956, 0.014, 0.707], [2.014, 0.004, 2.053], [2.029, 2.028, 3.434], [7.963, 1.997, 4.797], [0.025, 0.012, 6.174], [2.013, 0.031, 7.478], [2.028, 1.969, 8.846], [0.0, 1.998, 10.179], [0.027, 3.982, 0.706], [2.014, 3.99, 2.053], [2.029, 5.961, 3.435], [7.99, 5.992, 4.835], [7.958, 3.982, 6.174], [2.014, 3.964, 7.478], [2.029, 6.024, 8.848], [7.987, 5.993, 10.233], [4.03, 0.012, 0.647], [5.975, 0.03, 2.073], [5.961, 1.968, 3.433], [4.021, 1.997, 4.795], [3.971, 0.011, 6.119], [5.978, 0.027, 7.485], [5.962, 2.026, 8.847], [3.995, 1.998, 10.18], [3.967, 3.984, 0.647], [5.975, 3.965, 2.074], [5.962, 6.024, 3.435], [3.996, 5.992, 4.828], [4.029, 3.983, 6.119], [5.978, 3.968, 7.485], [5.961, 5.962, 8.849], [3.999, 5.993, 10.229], [7.956, 0.014, 11.624], [2.014, 0.004, 12.97], [2.029, 2.028, 14.351], [7.963, 1.997, 15.715], [0.027, 3.982, 11.624], [2.014, 3.99, 12.97], [2.029, 5.961, 14.353], [7.99, 5.992, 15.752], [4.03, 0.012, 11.564], [5.975, 0.03, 12.991], [5.961, 1.968, 14.35], [4.021, 1.997, 15.713], [3.967, 3.984, 11.564], [5.975, 3.965, 12.992], [5.962, 6.024, 14.353], [3.996, 5.992, 15.746], [7.99, 7.99, 17.082], [1.998, 7.99, 18.495], [1.998, 1.998, 19.907], [7.99, 1.998, 21.32], [7.99, 7.99, 22.732], [1.998, 7.99, 24.145], [1.998, 1.998, 25.557], [7.99, 1.998, 26.97], [7.99, 7.99, 28.382], [1.998, 7.99, 29.795], [1.998, 1.998, 31.207], [7.99, 1.998, 32.62], [7.99, 3.995, 17.082], [1.998, 3.995, 18.495], [1.998, 5.993, 19.907], [7.99, 5.993, 21.32], [7.99, 3.995, 22.732], [1.998, 3.995, 24.145], [1.998, 5.993, 25.557], [7.99, 5.993, 26.97], [7.99, 3.995, 28.382], [1.998, 3.995, 29.795], [1.998, 5.993, 31.207], [7.99, 5.993, 32.62], [3.995, 7.99, 17.082], [5.993, 7.99, 18.495], [5.993, 1.998, 19.907], [3.995, 1.998, 21.32], [3.995, 7.99, 22.732], [5.993, 7.99, 24.145], [5.993, 1.998, 25.557], [3.995, 1.998, 26.97], [3.995, 7.99, 28.382], [5.993, 7.99, 29.795], [5.993, 1.998, 31.207], [3.995, 1.998, 32.62], [3.995, 3.995, 17.082], [5.993, 3.995, 18.495], [5.993, 5.993, 19.907], [3.995, 5.993, 21.32], [3.995, 3.995, 22.732], [5.993, 3.995, 24.145], [5.993, 5.993, 25.557], [3.995, 5.993, 26.97], [3.995, 3.995, 28.382], [5.993, 3.995, 29.795], [5.993, 5.993, 31.207], [3.995, 5.993, 32.62]]}, "superlattice_after_relaxing": {"cell_A": [[7.99, 0.0, 0.0], [0.0, 7.99, 0.0], [0.0, 0.0, 33.326]], "symbols": ["Ge", "Ge", "Ge", "Ge", "Si", "Si", "Si", "Ge", "Ge", "Si", "Ge", "Ge", "Si", "Ge", "Ge", "Ge", "Ge", "Si", "Si", "Si", "Si", "Ge", "Si", "Si", "Ge", "Ge", "Ge", "Si", "Si", "Si", "Ge", "Si", "Ge", "Ge", "Ge", "Ge", "Ge", "Si", "Ge", "Ge", "Ge", "Si", "Si", "Si", "Ge", "Ge", "Ge", "Si", "Ge", "Ge", "Ge", "Ge", "Ge", "Ge", "Ge", "Ge", "Ge", "Ge", "Ge", "Ge", "Ge", "Ge", "Ge", "Ge", "Ge", "Ge", "Ge", "Ge", "Ge", "Ge", "Ge", "Ge", "Ge", "Ge", "Ge", "Ge", "Ge", "Ge", "Ge", "Ge", "Ge", "Ge", "Ge", "Ge", "Ge", "Ge", "Ge", "Ge", "Ge", "Ge", "Ge", "Ge", "Ge", "Ge", "Ge", "Ge"], "positions_A": [[7.959, 0.005, 0.711], [2.005, -0.001, 2.076], [2.025, 2.03, 3.445], [7.963, 1.997, 4.811], [0.025, 0.013, 6.182], [2.014, 0.032, 7.479], [2.028, 1.969, 8.842], [0.0, 1.998, 10.172], [0.02, 3.992, 0.711], [2.004, 3.996, 2.069], [2.025, 5.96, 3.457], [7.99, 5.992, 4.852], [7.958, 3.981, 6.182], [2.014, 3.964, 7.479], [2.028, 6.025, 8.845], [7.986, 5.993, 10.228], [4.025, 0.005, 0.69], [5.984, 0.025, 2.091], [5.965, 1.967, 3.446], [4.021, 1.997, 4.801], [3.97, 0.012, 6.124], [5.977, 0.027, 7.486], [5.963, 2.027, 8.843], [3.995, 1.998, 10.17], [3.973, 3.992, 0.691], [5.984, 3.971, 2.099], [5.965, 6.025, 3.458], [3.996, 5.992, 4.84], [4.03, 3.983, 6.124], [5.977, 3.967, 7.486], [5.962, 5.961, 8.845], [3.999, 5.993, 10.221], [7.954, 0.016, 11.615], [2.016, 0.006, 12.951], [2.035, 2.023, 14.339], [7.963, 1.996, 15.687], [0.028, 3.98, 11.615], [2.016, 3.988, 12.96], [2.035, 5.966, 14.329], [7.99, 5.992, 15.706], [4.032, 0.014, 11.551], [5.972, 0.033, 12.981], [5.955, 1.974, 14.339], [4.021, 1.997, 15.705], [3.965, 3.983, 11.551], [5.972, 3.963, 12.973], [5.955, 6.019, 14.329], [3.996, 5.992, 15.72], [7.992, 7.994, 17.108], [2.007, 7.995, 18.504], [2.002, 1.999, 19.915], [7.991, 1.997, 21.322], [7.992, 7.99, 22.733], [1.997, 7.99, 24.146], [1.998, 1.997, 25.556], [7.991, 1.998, 26.967], [7.989, 7.99, 28.377], [1.996, 7.989, 29.786], [1.993, 1.992, 31.196], [7.99, 1.998, 32.615], [7.98, 3.99, 17.108], [2.007, 3.989, 18.495], [2.002, 5.991, 19.907], [7.992, 5.993, 21.319], [7.991, 3.995, 22.733], [1.997, 3.995, 24.146], [1.998, 5.993, 25.557], [7.991, 5.993, 26.966], [7.992, 3.996, 28.377], [1.996, 3.998, 29.795], [1.993, 5.999, 31.207], [7.984, 5.993, 32.624], [3.994, 7.992, 17.069], [5.984, 7.99, 18.505], [5.989, 1.996, 19.916], [3.995, 1.997, 21.329], [3.994, 7.99, 22.737], [5.994, 7.99, 24.145], [5.993, 1.998, 25.556], [3.995, 1.998, 26.968], [3.996, 7.99, 28.38], [5.995, 7.99, 29.792], [5.997, 2.004, 31.195], [3.995, 1.998, 32.599], [4.006, 3.992, 17.069], [5.984, 3.995, 18.514], [5.989, 5.994, 19.916], [3.994, 5.992, 21.326], [3.995, 3.995, 22.737], [5.994, 3.996, 24.145], [5.993, 5.992, 25.556], [3.995, 5.993, 26.968], [3.993, 3.996, 28.38], [5.995, 3.996, 29.783], [5.997, 5.987, 31.197], [4.001, 5.993, 32.607]]}, "run_times": ["r²SCAN+rVV10 relaxation of a strained layer in VASP, 2 runs (4 to 32 atoms): 76 to 1,231 s each on 16 vCPUs (AMD EPYC, Intel Xeon).", "r²SCAN and HSE06 levels of a strained layer in VASP, 2 runs (4 to 32 atoms): 237 to 1,448 s each on 16 vCPUs (AMD EPYC, Intel Xeon).", "r²SCAN levels of a strained layer, without and with spin–orbit coupling, in VASP, 2 runs (4 to 32 atoms): 44 to 549 s each on 16 vCPUs (AMD EPYC, Intel Xeon).", "r²SCAN relaxation of the superlattice in VASP (96 atoms): 659 s on 60 vCPUs (Intel Xeon)."]}